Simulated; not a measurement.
{"formula": "YVSb3", "space_group": "Pbcm", "property": "magnetic ground state among collinear orders", "method": {"name": "r²SCAN", "program": "dft", "known_error": "On metals of V to Ni other than oxides and halides in our tests, it told rightly whether a magnet has a net moment or is an antiferromagnet in 82 of 96, made strong magnets' net moments 14% too large on average, and gave moments to 13 of 22 that have no magnetic order. Its competing phases and elements may have used any of our builds. Put on one zero, their energies agreed within 0.13 meV per atom in nine of ten, but about one magnetic run in fifty ended in another state."}, "notes": ["The moments are spins alone, and a site's is that within a sphere whose radius is about 0.4 of its atom's shortest bond.", "The values with spin–orbit coupling rest on a further run, with no atom moved and the spins started along c. All the others leave it out.", "Plain r²SCAN's moments in the antiferromagnetic metals that we tested were about right where the measured ones are large, but 1 to 2 μB too high where those are about 2 μB or less. Plain r²SCAN also gives moments, small or large, to many metals that have no magnetic order."], "caution": "Some of these results are doubtful; see the notes after them.", "values": {"magnetic_order": "antiferromagnetic", "kind_of_order_is_decided_in_this_method": true, "net_moment_μB_per_formula_unit": 0.0, "site_moments_μB": {"V": [2.02, -2.02]}, "with_spin_orbit": {"sizes_of_spin_moments_μB": {"V": 2.01}}, "without_it_on_the_same_k_points": {"sizes_of_spin_moments_μB": {"V": 2.01}}, "list_of_orders": [{"order": "the ground state's order (spins opposed in all of the V–V pairs at 3.08 Å, none at 3.97 Å and none at 10.77 Å)", "energy_meV_per_magnetic_atom": -61}, {"order": "spins opposed in all of the V–V pairs at 3.08 Å, none at 3.97 Å and all at 10.77 Å", "energy_meV_per_magnetic_atom": -59}, {"order": "spins opposed in all of the V–V pairs at 3.08 Å, half at 3.97 Å and half at 10.77 Å", "energy_meV_per_magnetic_atom": -39}, {"order": "spins opposed in all of the V–V pairs at 3.08 Å, all at 3.97 Å and all at 10.77 Å", "energy_meV_per_magnetic_atom": -38}, {"order": "parallel spins", "energy_meV_per_magnetic_atom": 0}]}, "structure": {"cell": {"a": 12.857, "b": 6.279, "c": 6.024}, "sites": [["Y", "4d", 0.188, 0.0077, 0.25], ["V", "4c", 0.6027, 0.25, 0], ["Sb", "4c", 0.9967, 0.25, 0], ["Sb", "4d", 0.2734, 0.4835, 0.25], ["Sb", "4d", 0.4351, 0.1082, 0.25]], "relaxed_in": "r²SCAN", "starting_structure": "a calculated one from the Alexandria database"}, "ground_state": {"method": "r²SCAN", "program": "dft", "energy_above_hull_meV_per_atom": 36}, "notes_on_the_results": {"notes": ["By their coarse meshes of k-points, the list's energies can be several meV off.", "Spins are opposed in all of the V–V pairs at 3.01 Å and in none at 4.10 Å. The spins form alternating (001) layers, 3.0 Å apart.", "This is the lowest state found from 17 collinear starts. The list's distances and energies, per V, are from rougher runs with fewer k-points, on the structure relaxed from parallel spins. With the two compared states relaxed and with the full k-points, this state lies 105 meV per V below parallel spins. The list leaves out further states, from −37 up."]}}